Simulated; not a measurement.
{"formula": "FeRuRh6", "space_group": "P4/mmm", "property": "plasma frequency and Fermi velocity", "method": {"name": "r²SCAN", "program": "The DFT code and BoltzTraP2 26.3.1", "known_error": "In our tests on 28 metals, its plasma frequencies missed the measured ones by 13% in the median and were mostly too high, most of all in the magnets Fe and FeSn, at 1.7 and 2.6 times the measured."}, "notes": ["BoltzTraP2 interpolated the bands from 7825 irreducible k-points. The sums over the Fermi surface are at 300 K, without spin–orbit coupling. The plasma frequency is Drude's, unscreened. All electrons are taken to have one mean free path λ, which isn't calculated. Correlations that make electrons heavier are left out.", "These are the figures of the magnetic order that is given, and can change much with that order.", "The remaining notes are on the crystal's structure and ground state.", "r²SCAN puts the magnetic metals Cr, Fe and Co too low in energy beside many of their compounds, so one that has been made can seem unstable, most of all where that element is among its competing phases.", "r²SCAN can give a metal moments that are too large, or that the real one lacks, and can choose the wrong order."], "structure": {"cell": {"a": 3.779, "c": 7.605}, "sites": [["Fe", "1a", 0, 0, 0], ["Ru", "1b", 0, 0, 0.5], ["Rh", "1c", 0.5, 0.5, 0], ["Rh", "1d", 0.5, 0.5, 0.5], ["Rh", "4i", 0, 0.5, 0.252]], "relaxed_in": "r²SCAN", "starting_structure": "a calculated one from the Alexandria database"}, "values": {"plasma_frequency_eV": 4.67, "rms_fermi_velocity_1e5_m_per_s": 3.78, "resistivity_times_mean_free_path_1e-16_ohm_m2": 9.36, "lowest_plasma_frequency_eV": 3.98, "highest_plasma_frequency_eV": 4.98, "resistivity_times_mean_free_path_along_best_axis_1e-16_ohm_m2": 8.46, "resistivity_times_mean_free_path_along_worst_axis_1e-16_ohm_m2": 11.9}, "ground_state": {"method": "r²SCAN", "program": "dft", "energy_above_hull_meV_per_atom": 18, "magnetic_order": "antiferromagnetic"}, "notes_on_the_results": {"notes": ["The plasma frequency is 4.98 eV in the ab plane and 3.98 along c, with a root mean square of 4.67. On their own k-mesh, these sums have 0.79 states per eV and atom at the Fermi level.", "The resistivity times λ is 8.46 × 10⁻¹⁶ Ω m² in the ab plane and 11.9 along c, with a harmonic mean of 9.36."]}, "run_times": {"this_property": ["r²SCAN single point with band energies, 47 runs (16 atoms, 400 k-points, spin-polarised): from 40 s (bands at 213 k-points) to 2.2 min (bands at 320 k-points) on 16 vCPUs, summing to 52 min.", "BoltzTraP2, band interpolation and Boltzmann transport, 5 runs (16 atoms): from 8 s (28 bands, 72 irreducible k-points) to 63 s (32 bands, 2,835 irreducible k-points) on 4 vCPUs (AMD EPYC), summing to 1.7 min.", "BoltzTraP2, band interpolation and Boltzmann transport (16 atoms, 32 bands, 7,825 irreducible k-points): 5.6 min on 32 vCPUs (AMD EPYC).", "Together these used 17 vCPU-hours."]}}